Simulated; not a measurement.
{"formula": "Sr5Mn2N6", "space_group": "C2/c", "property": "orbital make-up of the electronic states", "method": {"name": "r²SCAN, with Löwdin's projections of the states", "program": "our DFT code", "known_error": "In our tests on 61 crystals, our DFT code and VASP agreed within 0.05 eV on a centre and 1 point on a share nine times in ten, but another choice of orbitals often changes a share by 10 to 60% of itself, and typically moves a centre by 0.1 eV, or by 0.3 for an early metal's d and 0.7 for a metal's p."}, "notes": ["Our DFT code projects the states on free atoms' orbitals, made orthogonal by Löwdin's method, and our own script averages over energy, so counts and shares are approximate.", "A shell's centre is the mean energy of the middle 80% of its filled states, over all its element's atoms, and its marks are the means around their 10% and 90% points. Its count includes its share of the bonds, so a formally empty shell has one too.", "What a shell has below the lowest energy that is counted, as in the 2s bands of N, O and F, is left out, so its count can be short.", "Energies are from the valence-band top, and states are counted down to −12 eV. A shell may have gaps between its marks, so its centre is a mean and needn't be a level. Weight in a distant band can pull a mark far out, and the centre too.", "The shares of the highest filled and the lowest empty state are means over any states that are degenerate with them. Those within 0.3 eV can differ, since a flatter band nearby can outweigh that state.", "The rest of the states lies in shells that aren't named, such as most elements' outer s, or in no orbital, as between the atoms. Most metals' empty p shells aren't projected on, so their neighbours' counts and shares take in part of that weight.", "The empty d shell of Sr is projected on for the shares, and not for the counts.", "The d shell of Sr is wide enough to take in part of the neighbours' states, so its weight in the filled states can be too high.", "The remaining notes are on the crystal's structure and ground state.", "r²SCAN can choose the wrong magnetic order, or give one to a crystal that really has none."], "caution": "The crystal's structure or ground state is in some doubt; see the notes after the results.", "values": {"filled_shells": {"Mn 3d": {"electrons_per_atom": 5.2, "centre_eV": -3.2, "lower_mark_eV": -4.8, "upper_mark_eV": -0.3}, "N 2p": {"electrons_per_atom": 4.5, "centre_eV": -3.07, "lower_mark_eV": -4.5, "upper_mark_eV": -1.2}}, "shares_within_0.3_eV_of_the_valence_band_top_percent": {"Mn 3d": 46, "N 2p": 32, "Sr 4d": 15, "the rest": 8}, "shares_within_0.3_eV_of_the_conduction_band_bottom_percent": {"Mn 3d": 36, "Sr 4d": 33, "N 2p": 22, "the rest": 9}, "shares_of_the_highest_filled_state_percent": {"Mn 3d": 48, "N 2p": 32, "Sr 4d": 14, "the rest": 6}, "shares_of_the_lowest_empty_state_percent": {"Sr 4d": 40, "Mn 3d": 34, "N 2p": 21, "the rest": 6}}, "structure": {"cell": {"a": 10.217, "b": 6.693, "c": 13.211, "beta": 101.85}, "sites": [["Sr", "4e", 0, 0.1236, 0.25], ["Sr", "8f", 0.0636, 0.2358, 0.9972], ["Sr", "8f", 0.1587, 0.4052, 0.7163], ["Mn", "8f", 0.2281, 0.3878, 0.4332], ["N", "8f", 0.062, 0.4546, 0.374], ["N", "8f", 0.1494, 0.0434, 0.6424], ["N", "8f", 0.2182, 0.0619, 0.4335]], "relaxed_in": "r²SCAN", "starting_structure": "a calculated one from the Materials Project"}, "ground_state": {"method": "r²SCAN", "program": "our DFT code", "energy_above_hull_meV_per_atom": 50, "magnetic_order": "antiferromagnetic"}, "notes_on_the_results": {"notes": ["The remaining notes are on the crystal's structure and ground state.", "Against the structure on which the magnetic orders were first compared, the lowest one's relaxation strains the crystal by up to 2.5% and shifts atoms by up to 0.14 Å.", "Without a U, the gap in r²SCAN of a compound with moments on an open d shell can be several times too narrow."]}, "run_times": {"this_property": ["Our DFT code, r²SCAN single point with density of states, 2 runs (26 atoms, 108 k-points, 500-point k-mesh for the density of states, spin-polarised): 5.6 min each on 16 vCPUs (AMD EPYC).", "Of these, the runs added for the analysis of the shells (methods run: r²SCAN) used 90 vCPU-minutes.", "Of these, the runs added for the analysis of the band edges (methods run: r²SCAN) used 90 vCPU-minutes.", "A calculation may also rest on runs that weren't added for it."]}}